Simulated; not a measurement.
{"formula": "Ca3Rh4Sn13", "space_group": "Pm-3n", "property": "electric field gradients and quadrupole couplings", "method": {"name": "r²SCAN", "program": "dft", "known_error": "In our tests on 74 crystals, 83 quadrupole couplings of various elements lay typically 10% from the measured ones, and within 25% four times in five, though small ones can be far off."}, "notes": ["The gradients are for atoms at rest. Vzz is the tensor's principal value of largest size. A coupling is the size of eQVzz/h, for the isotope's tabulated quadrupole moment Q (Stone, IAEA, INDC(NDS)-0833, 2021). A site's number counts its element's sites in the structure's order.", "Spin–orbit coupling is left out, which can move the gradients at and beside Sn. In our tests it moved some heavy elements' by next to nothing, and Bi's in Bi₂Se₃ by over half."], "caution": "Some of these results are doubtful; see the notes after them.", "values": {"sites": {"Ca": {"Vzz_1e21_V_per_m2": 1.81, "asymmetry": 0.0, "Vzz_axis": "along ⟨100⟩", "isotope": "43Ca", "quadrupole_coupling_size_MHz": 1.79, "highest_NQR_line_MHz": 0.383}, "Rh": {"Vzz_1e21_V_per_m2": 1.73, "asymmetry": 0.0}, "Sn1": {"Vzz_1e21_V_per_m2": 0.0}, "Sn2": {"Vzz_1e21_V_per_m2": 22.2, "asymmetry": 0.73}}}, "structure": {"cell": {"a": 9.75}, "sites": [["Ca", "6c", 0.25, 0, 0.5], ["Rh", "8e", 0.25, 0.25, 0.25], ["Sn", "2a", 0, 0, 0], ["Sn", "24k", 0, 0.1536, 0.3042]], "relaxed_in": "r²SCAN", "starting_structure": "a calculated one from the Materials Project"}, "ground_state": {"method": "r²SCAN", "program": "dft", "energy_above_hull_meV_per_atom": 0, "magnetic_order": "none"}, "notes_on_the_results": {"notes": ["Among the atoms of Ca, Vzz lies along 3 different directions.", "At Rh and Sn2, a coarser mesh of k-points may change the gradient by up to a quarter, or by 0.04 × 10²¹ V/m² where it is small."]}, "run_times": {"this_property": ["r²SCAN single point with electric field gradients, 2 runs (40 atoms): 19 s (54 k-points) and 22 s (108 k-points) on 16 vCPUs (AMD EPYC)."]}}